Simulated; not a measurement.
{"formula": "Sr3Pd7Au2", "space_group": "R-3m", "property": "Mössbauer parameters", "of": {"nucleus": "197Au"}, "method": {"name": "r²SCAN", "program": "dft", "known_error": "Those of linear gold(I) were 11 to 38% too small, and those of square-planar gold(III) up to 1.9 mm/s off, most of all where the measured one is near zero."}, "notes": ["Spin–orbit coupling is left out, which can move the gradients at and beside Au. In our tests it moved some heavy elements' by next to nothing, and Bi's in Bi₂Se₃ by over half.", "The line was fitted to shifts from −1.47 to +2.45 mm/s, so one outside that range may be further off."], "structure": {"cell": {"a": 5.537, "c": 26.962}, "sites": [["Sr", "3a", 0, 0, 0], ["Sr", "6c", 0, 0, 0.1399], ["Pd", "3b", 0, 0, 0.5], ["Pd", "18h", 0.1662, 0.8338, 0.2493], ["Au", "6c", 0, 0, 0.3329]], "relaxed_in": "r²SCAN", "starting_structure": "a calculated one from the Alexandria database"}, "values": {"sites": {"Au": {"isomer_shift_mm_per_s": null, "quadrupole_splitting_mm_per_s": -2.69, "Vzz_1e21_V_per_m2": -25.4, "asymmetry": 0, "Vzz_axis": "along c"}}}, "ground_state": {"method": "r²SCAN", "program": "dft", "energy_above_hull_meV_per_atom": 0, "magnetic_order": "none"}, "notes_on_the_results": {"notes": ["The parameters are for atoms at rest. Velocities are for the γ ray of 77.3 keV. The splitting has the sign of eQVzz, for the ground level's tabulated quadrupole moment Q of +547 mb (Stone, IAEA, INDC(NDS)-0833, 2021).", "At Au the isomer shift comes out as +3.14 mm/s.", "By Löwdin's projections in the DFT code, Au's d orbitals hold 9.71 electrons, and dxy + dx²−y² − (dxz + dyz)/2 − dz² is +0.04, with z along the axis of Vzz. These counts move charge from anions to cations, so they compare only between sites with like neighbours, and to about 0.03 electron. A positive imbalance makes Vzz more positive, but uneven p orbitals, which aren't counted, often outweigh it.", "The isomer shift is against a source in Pt, from the density at the nucleus by a straight line that is fitted to the measured shifts of 12 sites. It misses those by nearly a fifth of their range, so the shift isn't given as a value."]}, "run_times": {"this_property": ["r²SCAN single point with electric field gradients (12 atoms, 864 k-points): 83 s on 4 vCPUs (Intel Xeon).", "r²SCAN single point with electric field gradients on a coarser k-mesh as a check (12 atoms, 392 k-points): 15 s on 4 vCPUs (Intel Xeon).", "r²SCAN single point (12 atoms, 392 k-points): 38 s on 4 vCPUs (AMD EPYC).", "Together these used 9.1 vCPU-minutes."]}}